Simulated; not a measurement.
{"formula": "Sc2Co3Al", "space_group": "R-3m", "property": "magnetocrystalline anisotropy and orbital moments", "method": {"name": "r²SCAN with spin–orbit coupling, in the projected form, by second variation, summed by tetrahedra, without the spins' canting", "program": "dft", "known_error": "On 20 ferromagnetic metals in our tests, given their measured structures and orders, it had the measured easy direction for 16 and the anisotropy constant within a factor of two for 10, but another order can reverse its sign. r²SCAN has no unique form for spins that can tilt. On 60 random magnets with small cells, in the DFT code but with smearing, older PAW data and coarser k-meshes, the spin–orbit part in its multicollinear form, which we trust less, differed from the projected form's by a median of 21%, and had the other sign for 6."}, "notes": ["The anisotropy is for 0 K, and includes the dipolar energy. We haven't tested the orbital moments against measurements.", "The remaining notes are on the crystal's structure and ground state.", "r²SCAN puts the magnetic metals Cr, Fe and Co too low in energy beside many of their compounds, so one that has been made can seem unstable, most of all where that element is among its competing phases.", "r²SCAN can give a metal moments that are too large, or that the real one lacks, and can choose the wrong order."], "caution": "The crystal's structure or ground state is in some doubt; see the notes after the results.", "values": {"anisotropy_constant_MJ_per_m3": 0.12, "anisotropy_energy_meV_per_magnetic_atom": 0.022, "easy_axis": "c", "direction_is_clear_of_the_k_point_error": true, "orbital_moments_μB": {"spins along c": {"Sc": -0.006, "Co": 0.07}, "spins along a": {"Sc": -0.006, "Co": 0.067}}}, "structure": {"cell": {"a": 4.94, "c": 12.482}, "sites": [["Sc", "6c", 0, 0, 0.3817], ["Co", "9d", 0.5, 0, 0.5], ["Al", "3a", 0, 0, 0]], "relaxed_in": "r²SCAN", "starting_structure": "a calculated one from the Materials Project"}, "ground_state": {"method": "r²SCAN", "program": "dft", "energy_above_hull_meV_per_atom": 13, "magnetic_order": "antiferromagnetic", "kind_of_order_is_decided_in_this_method": false}, "notes_on_the_results": {"notes": ["In the calculated order, spins are parallel out to 4.28 Å, and opposed in all of the Co–Co pairs at 4.40 Å and in none at 4.94 Å. The real crystal's pattern can be another.", "Spin–orbit coupling is added to the collinear state by second variation. In r²SCAN the spin moments within atomic spheres are Sc ±0.20, Co ±1.58 μB.", "The easy axis is c. Spins at right angles to it, along a, cost 0.0225 meV per magnetic atom more, so K = 0.123 MJ/m³, to within about 0.013 from the k-points and how they are summed.", "In meV per magnetic atom, the energy along a less that along c is made of +0.058 from spin–orbit coupling in second variation with smearing, −0.001 from removing the smearing and −0.035 from the dipolar fields between the atoms (without a sample's shape). Half the change in each element's spin–orbit energy is Sc −0.006, Co +0.063, Al −0.001. That splits what two elements cause together equally between them, and would add up to the first part if second order were exact.", "Orbital moments are means over a site's atoms, projected on orthogonalised (Löwdin) atomic orbitals, in second variation, and positive where parallel to the atom's spin.", "The dipolar part is summed over the spin density of the run without spin–orbit coupling. It leaves out each atom's field on itself, taking an atom to be all the points that lie nearest to it. With touching spheres as the atoms, it would be −0.033 meV per magnetic atom, in place of −0.035.", "In its projected form, r²SCAN sees the spin density only along the direction that is being tested, so a tilt of the spins away from that direction has no exchange field. Symmetry lets the spins cant when they lie along some of these directions. The projected form leaves out the energy of that canting, which can exceed the whole anisotropy, and reverse its sign.", "The finest k-mesh has 2,048 points. The directions' energies are summed on it by tetrahedra, which have no smearing but converge more slowly with the k-mesh. The density, the spin and orbital moments and the elements' shares have a Gaussian smearing of 0.1 eV. The PAW data and the cutoff, of 561 eV, are the defaults of the DFT code.", "The remaining notes are on the crystal's structure and ground state.", "The crystal lies 13 meV per atom above another structure of this formula, one from Alexandria in space group P6_3/mmc.", "The magnetic order is undecided, since the lowest states are too close to rank with confidence."]}, "run_times": {"this_property": ["r²SCAN single point (12 atoms, 256 k-points, spin-polarised): 27 s on 4 vCPUs (Intel Xeon).", "NumPy and SciPy, dipolar sum over the spin density: 7 s on 4 vCPUs (Intel Xeon).", "r²SCAN single point with force-theorem magnetic anisotropy, continued from the converged state (12 atoms, 256 k-points, 2,048-point k-mesh for the non-self-consistent bands, spin-polarised): 4.8 min on 4 vCPUs (Intel Xeon).", "Together these used 21 vCPU-minutes."]}}